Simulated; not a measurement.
{"formula": "Mg4Pt3Au", "space_group": "R-3m", "property": "Bader charges", "method": {"name": "r²SCAN, with Bader's analysis of the density", "program": "our DFT code", "known_error": "In our tests on over 100 crystals, our DFT code's and VASP's mean charges of an element differed by 0.01 e in the median, and by about 0.3 e at most, in perchlorates, where our DFT code's match a calculation with all the electrons."}, "notes": ["A Bader charge is not an oxidation state: in a salt it's usually smaller, and in an alloy it also counts how the atoms share the space.", "Our own script averages the atoms' charges, and gives any maximum of the density on a bond between two like atoms of a non-metal or metalloid to those atoms.", "Electrons between the atoms, as in an electride, count as an atom's unless the density has a maximum there.", "The values leave out spin–orbit coupling."], "values": {"mean_charges_e": {"Mg": 1.63, "Pt": -1.72, "Au": -1.38}, "mean_basin_volumes_Å3": {"Mg": 5.2, "Pt": 27.0, "Au": 26.0}}, "structure": {"cell": {"a": 4.485, "c": 21.99}, "sites": [["Mg", "6c", 0, 0, 0.1232], ["Mg", "6c", 0, 0, 0.3733], ["Pt", "3a", 0, 0, 0], ["Pt", "6c", 0, 0, 0.2501], ["Au", "3b", 0, 0, 0.5]], "relaxed_in": "r²SCAN", "starting_structure": "a calculated one from the Alexandria database"}, "ground_state": {"method": "r²SCAN", "program": "our DFT code", "energy_above_hull_meV_per_atom": 33, "magnetic_order": "none"}, "notes_on_the_results": {"notes": ["The remaining notes are on the crystal's structure and ground state.", "Another structure of this formula, one built by analogy with a form of Pt₃AuZn₄, in space group P4/mmm, lies 26 meV per atom below the crystal."]}, "run_times": {"this_property": ["Our DFT code, r²SCAN single point with Bader charges (8 atoms, 864 k-points): 30 s on 4 vCPUs (Intel Xeon)."]}}